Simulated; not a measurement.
{"formula": "LiCrSi2O6", "space_group": "C2/c", "property": "infrared spectrum", "method": {"name": "r²SCAN+U (U = 1 eV on Cr), from the harmonic vibrations at Γ and the Born charges, with those charges from Berry phases, and with the electronic permittivity in HSE06", "program": "dft", "known_error": "In our tests of r²SCAN on 200 measured infrared and Raman lines of 41 crystals, half of the frequencies were within 1.6% and nine in ten within 7%, soft ones worst, but no intensity was compared with a measurement; none of those tests was on a magnet."}, "notes": ["In our tests HSE06's electronic permittivity was 5% below the measured one in MnO, and 7 to 25% below PBEsol+U's in four oxides.", "By symmetry, the optical modes are 14Ag + 16Bg, seen in Raman spectra alone; and 13Au + 14Bu, seen in infrared spectra alone.", "Only a few kinds of bond are examined in naming a mode's motion, so it may also stretch others.", "The lines are at their harmonic, transverse frequencies. Stability away from Γ wasn't calculated. Intensities are areas, averaged over directions and for a mole of the formula as it's written. A relative one has the largest as 100, and is null where symmetry forbids the line. Brackets give the direction of the field that is absorbed. Only the main shares of the kinetic energy are given.", "The remaining notes are on the crystal's structure and ground state.", "In our tests on oxides, the gap in r²SCAN with a U missed measured ones by 0.5 eV on average, and was about as often too wide as too narrow.", "r²SCAN+U can choose the wrong magnetic order, or give one to a crystal that really has none."], "caution": "Some of these results are doubtful; see the notes after them.", "structure": {"cell": {"a": 9.579, "b": 8.604, "c": 5.282, "beta": 110.29}, "sites": [["Li", "4e", 0, 0.242, 0.25], ["Cr", "4e", 0, 0.5914, 0.25], ["Si", "8f", 0.2008, 0.0916, 0.7365], ["O", "8f", 0.1161, 0.4143, 0.1477], ["O", "8f", 0.1305, 0.2614, 0.6694], ["O", "8f", 0.1425, -0.0022, 0.4515]], "relaxed_in": "r²SCAN+U (U = 1 eV on Cr)", "starting_structure": "a calculated one from the Materials Project"}, "values": {"infrared_active_lines": 27, "strongest_line_cm-1": 863, "its_intensity_km_per_mol": 1513, "total_intensity_km_per_mol": 8315, "highest_polar_longitudinal_frequency_cm-1": 1201, "lines": [{"frequency_cm-1": 80, "symmetry": "Bu (⊥ b)", "relative_intensity": 0, "raman_active": false, "kinetic_energy": "O 87%"}, {"frequency_cm-1": 90, "symmetry": "Ag", "relative_intensity": null, "raman_active": true, "kinetic_energy": "O 90%"}, {"frequency_cm-1": 156, "symmetry": "Bg", "relative_intensity": null, "raman_active": true, "kinetic_energy": "O 71%, Si 27%"}, {"frequency_cm-1": 186, "symmetry": "Ag", "relative_intensity": null, "raman_active": true, "kinetic_energy": "O 51%, Si 42%"}, {"frequency_cm-1": 190, "symmetry": "Au (∥ b)", "relative_intensity": 8, "raman_active": false, "kinetic_energy": "O 69%"}, {"frequency_cm-1": 192, "symmetry": "Bg", "relative_intensity": null, "raman_active": true, "kinetic_energy": "O 49%, Cr 33%"}, {"frequency_cm-1": 225, "symmetry": "Ag", "relative_intensity": null, "raman_active": true, "kinetic_energy": "O 48%, Si 33%, Cr 19%"}, {"frequency_cm-1": 234, "symmetry": "Bu (⊥ b)", "relative_intensity": 4, "raman_active": false, "kinetic_energy": "O 62%, Li 21%"}, {"frequency_cm-1": 240, "symmetry": "Bg", "relative_intensity": null, "raman_active": true, "kinetic_energy": "O 44%, Li 30%, Cr 21%"}, {"frequency_cm-1": 256, "symmetry": "Bg", "relative_intensity": null, "raman_active": true, "kinetic_energy": "Li 73%, O 16%"}, {"frequency_cm-1": 262, "symmetry": "Ag", "relative_intensity": null, "raman_active": true, "kinetic_energy": "O 40%, Cr 31%, Li 18%"}, {"frequency_cm-1": 270, "symmetry": "Bu (⊥ b)", "relative_intensity": 18, "raman_active": false, "kinetic_energy": "O 42%, Li 32%, Cr 16%"}, {"frequency_cm-1": 285, "symmetry": "Bg", "relative_intensity": null, "raman_active": true, "kinetic_energy": "O 69%, Cr 23%"}, {"frequency_cm-1": 286, "symmetry": "Au (∥ b)", "relative_intensity": 12, "raman_active": false, "kinetic_energy": "Li 54%, O 38%"}, {"frequency_cm-1": 288, "symmetry": "Bu (⊥ b)", "relative_intensity": 5, "raman_active": false, "kinetic_energy": "Li 57%, O 23%"}, {"frequency_cm-1": 295, "symmetry": "Au (∥ b)", "relative_intensity": 0, "raman_active": false, "kinetic_energy": "O 71%"}, {"frequency_cm-1": 309, "symmetry": "Ag", "relative_intensity": null, "raman_active": true, "kinetic_energy": "Li 45%, O 34%, Cr 16%"}, {"frequency_cm-1": 310, "symmetry": "Bg", "relative_intensity": null, "raman_active": true, "kinetic_energy": "Li 44%, O 23%, Si 18%"}, {"frequency_cm-1": 315, "symmetry": "Bu (⊥ b)", "relative_intensity": 4, "raman_active": false, "kinetic_energy": "O 40%, Cr 33%, Si 18%"}, {"frequency_cm-1": 324, "symmetry": "Ag", "relative_intensity": null, "raman_active": true, "kinetic_energy": "O 67%, Li 26%"}, {"frequency_cm-1": 333, "symmetry": "Bg", "relative_intensity": null, "raman_active": true, "kinetic_energy": "Cr 44%, O 41%"}, {"frequency_cm-1": 334, "symmetry": "Au (∥ b)", "relative_intensity": 0, "raman_active": false, "kinetic_energy": "O 68%, Li 16%"}, {"frequency_cm-1": 349, "symmetry": "Bu (⊥ b)", "relative_intensity": 19, "raman_active": false, "kinetic_energy": "Li 62%, O 26%"}, {"frequency_cm-1": 373, "symmetry": "Bg", "relative_intensity": null, "raman_active": true, "kinetic_energy": "O 74%"}, {"frequency_cm-1": 382, "symmetry": "Bg", "relative_intensity": null, "raman_active": true, "kinetic_energy": "O 73%, Li 18%"}, {"frequency_cm-1": 391, "symmetry": "Bu (⊥ b)", "relative_intensity": 3, "raman_active": false, "kinetic_energy": "O 72%, Si 21%"}, {"frequency_cm-1": 401, "symmetry": "Au (∥ b)", "relative_intensity": 0, "raman_active": false, "kinetic_energy": "O 57%, Si 30%"}, {"frequency_cm-1": 403, "symmetry": "Ag", "relative_intensity": null, "raman_active": true, "kinetic_energy": "O 72%"}, {"frequency_cm-1": 413, "symmetry": "Au (∥ b)", "relative_intensity": 7, "raman_active": false, "kinetic_energy": "O 80%"}, {"frequency_cm-1": 416, "symmetry": "Bu (⊥ b)", "relative_intensity": 13, "raman_active": false, "kinetic_energy": "O 79%, Cr 17%"}, {"frequency_cm-1": 417, "symmetry": "Ag", "relative_intensity": null, "raman_active": true, "kinetic_energy": "O 90%"}, {"frequency_cm-1": 479, "symmetry": "Au (∥ b)", "relative_intensity": 34, "raman_active": false, "kinetic_energy": "O 74%, Si 20%"}, {"frequency_cm-1": 490, "symmetry": "Bg", "relative_intensity": null, "raman_active": true, "kinetic_energy": "O 47%, Cr 24%, Si 20%"}, {"frequency_cm-1": 497, "symmetry": "Bu (⊥ b)", "relative_intensity": 62, "raman_active": false, "kinetic_energy": "O 73%, Cr 17%"}, {"frequency_cm-1": 497, "symmetry": "Au (∥ b)", "relative_intensity": 0, "raman_active": false, "kinetic_energy": "O 53%, Si 28%, Cr 19%"}, {"frequency_cm-1": 517, "symmetry": "Ag", "relative_intensity": null, "raman_active": true, "kinetic_energy": "O 86%"}, {"frequency_cm-1": 532, "symmetry": "Bg", "relative_intensity": null, "raman_active": true, "kinetic_energy": "O 85%"}, {"frequency_cm-1": 557, "symmetry": "Ag", "relative_intensity": null, "raman_active": true, "kinetic_energy": "O 52%, Si 36%"}, {"frequency_cm-1": 562, "symmetry": "Au (∥ b)", "relative_intensity": 8, "raman_active": false, "kinetic_energy": "O 95%"}, {"frequency_cm-1": 573, "symmetry": "Bg", "relative_intensity": null, "raman_active": true, "kinetic_energy": "O 61%, Si 25%"}, {"frequency_cm-1": 573, "symmetry": "Bu (⊥ b)", "relative_intensity": 7, "raman_active": false, "kinetic_energy": "O 47%, Si 31%, Cr 21%"}, {"frequency_cm-1": 640, "symmetry": "Bu (⊥ b)", "relative_intensity": 14, "raman_active": false, "kinetic_energy": "O 50%, Si 44%"}, {"frequency_cm-1": 684, "symmetry": "Ag", "relative_intensity": null, "raman_active": true, "kinetic_energy": "O 63%, Si 35%"}, {"frequency_cm-1": 782, "symmetry": "Au (∥ b)", "relative_intensity": 0, "raman_active": false, "kinetic_energy": "Si 86%", "motion": "stretches Si–O"}, {"frequency_cm-1": 785, "symmetry": "Bg", "relative_intensity": null, "raman_active": true, "kinetic_energy": "Si 84%, O 15%", "motion": "stretches Si–O"}, {"frequency_cm-1": 851, "symmetry": "Bg", "relative_intensity": null, "raman_active": true, "kinetic_energy": "O 77%, Si 22%", "motion": "stretches Si–O"}, {"frequency_cm-1": 857, "symmetry": "Au (∥ b)", "relative_intensity": 2, "raman_active": false, "kinetic_energy": "O 77%, Si 23%", "motion": "stretches Si–O"}, {"frequency_cm-1": 863, "symmetry": "Bu (⊥ b)", "relative_intensity": 100, "raman_active": false, "kinetic_energy": "O 65%, Si 35%", "motion": "stretches Si–O"}, {"frequency_cm-1": 928, "symmetry": "Ag", "relative_intensity": null, "raman_active": true, "kinetic_energy": "O 60%, Si 39%", "motion": "stretches Si–O"}, {"frequency_cm-1": 997, "symmetry": "Bg", "relative_intensity": null, "raman_active": true, "kinetic_energy": "O 68%, Si 32%", "motion": "stretches Si–O"}, {"frequency_cm-1": 1017, "symmetry": "Au (∥ b)", "relative_intensity": 83, "raman_active": false, "kinetic_energy": "O 70%, Si 30%", "motion": "stretches Si–O"}, {"frequency_cm-1": 1020, "symmetry": "Bu (⊥ b)", "relative_intensity": 50, "raman_active": false, "kinetic_energy": "O 70%, Si 30%", "motion": "stretches Si–O"}, {"frequency_cm-1": 1031, "symmetry": "Ag", "relative_intensity": null, "raman_active": true, "kinetic_energy": "O 74%, Si 26%", "motion": "stretches Si–O"}, {"frequency_cm-1": 1050, "symmetry": "Bu (⊥ b)", "relative_intensity": 58, "raman_active": false, "kinetic_energy": "O 74%, Si 26%", "motion": "stretches Si–O"}, {"frequency_cm-1": 1057, "symmetry": "Ag", "relative_intensity": null, "raman_active": true, "kinetic_energy": "O 74%, Si 25%", "motion": "stretches Si–O"}, {"frequency_cm-1": 1102, "symmetry": "Au (∥ b)", "relative_intensity": 35, "raman_active": false, "kinetic_energy": "O 87%", "motion": "stretches Si–O"}, {"frequency_cm-1": 1110, "symmetry": "Bg", "relative_intensity": null, "raman_active": true, "kinetic_energy": "O 86%", "motion": "stretches Si–O"}]}, "ground_state": {"method": "r²SCAN+U", "program": "dft", "energy_above_hull_meV_per_atom": 0, "magnetic_order": "antiferromagnetic", "kind_of_order_is_decided_in_this_method": false}, "notes_on_the_results": {"notes": ["The second strongest line, at 1017 cm⁻¹, is 83% as strong as the strongest, so a small error could make them change places.", "The Born charges, as means over directions and each element's atoms, are 1.13 for Li, 3.14 for Cr, 3.54 for Si and −1.89 for O. A line's dipole needn't follow from the mean Born charges, since their principal values run from −3.22 to −1.14 for O.", "The remaining notes are on the crystal's structure and ground state.", "The magnetic order is undecided, since the lowest states are too close to rank with confidence.", "The gap depends on the order: in r²SCAN+U and on the same k-points, another state, with a net moment of 3.0 μB per formula unit, has a gap that is 0.30 eV narrower."]}, "run_times": {"this_property": ["r²SCAN+U finite-difference Γ-point phonons with their ground state (20 atoms, 48 k-points, spin-polarised): 10 min on 16 vCPUs (Intel Xeon).", "r²SCAN+U single point with Berry-phase polarisation, 31 runs (20 atoms, 80 k-points, spin-polarised): 18 to 32 s each on 16 vCPUs (Intel Xeon), summing to 11 min.", "HSE06 single point (20 atoms, 12 k-points, spin-polarised): 37 s on 16 vCPUs (Intel Xeon).", "HSE06 DFPT permittivity and Born charges with their ground state (20 atoms, 12 k-points, further k-points of its own for the field's response, spin-polarised): 4.3 min on 16 vCPUs (Intel Xeon).", "Together these used 7.2 vCPU-hours."]}}